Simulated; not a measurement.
{"formula": "V3Ni7", "space_group": "C2/m", "property": "magnetocrystalline anisotropy and orbital moments", "method": {"name": "r²SCAN with spin–orbit coupling, in the projected form, by second variation, summed by tetrahedra", "program": "dft", "known_error": "On 20 ferromagnetic metals in our tests, given their measured structures and orders, it had the measured easy direction for 16 and the anisotropy constant within a factor of two for 10, but another order can reverse its sign. r²SCAN has no unique form for spins that can tilt. On 60 random magnets with small cells, in the DFT code but with smearing, older PAW data and coarser k-meshes, the spin–orbit part in its multicollinear form, which we trust less, differed from the projected form's by a median of 21%, and had the other sign for 6. In the projected form, second variation came within 10% of self-consistent runs for 56 of the 58 of those that had both."}, "notes": ["The anisotropy field is 2K/M, the magnetic hardness is √(K/μ₀M²), and the bound on the energy product is for a coercivity as large as that field.", "The anisotropy is for 0 K, and includes the dipolar energy. We haven't tested the orbital moments against measurements.", "An element's sites are numbered as they come in the structure.", "The remaining notes are on the crystal's structure and ground state.", "r²SCAN can give a metal moments that are too large, or that the real one lacks, and can choose the wrong order."], "values": {"anisotropy_constant_MJ_per_m3": 0.061, "anisotropy_energy_meV_per_magnetic_atom": 0.021, "easy_axis": "[−0.30 0 1]", "hard_axis": "[0.48 0 1]", "direction_is_clear_of_the_k_point_error": true, "anisotropy_field_T": 0.48, "magnetic_hardness_parameter": 0.86, "bound_on_the_energy_product_kJ_per_m3": 20, "spin_magnetisation_T": 0.32, "orbital_moments_μB": {"spins along [−0.30 0 1]": {"V2": -0.001, "Ni1": 0.006, "Ni3": 0.008, "Ni4": 0.001}, "spins along b": {"V2": -0.002, "Ni1": 0.004, "Ni3": 0.007, "Ni4": 0.005}}}, "structure": {"cell": {"a": 12.798, "b": 3.506, "c": 5.043, "beta": 100.59}, "sites": [["V", "2a", 0, 0, 0], ["V", "4i", 0.2013, 0, 0.6131], ["Ni", "2c", 0, 0, 0.5], ["Ni", "4i", 0.1976, 0, 0.1001], ["Ni", "4i", 0.4027, 0, 0.7026], ["Ni", "4i", 0.4026, 0, 0.2022]], "relaxed_in": "r²SCAN", "starting_structure": "a calculated one from the Alexandria database"}, "ground_state": {"method": "r²SCAN", "program": "dft", "energy_above_hull_meV_per_atom": 58, "magnetic_order": "ferromagnetic"}, "notes_on_the_results": {"notes": ["Spin–orbit coupling is added to the collinear state by second variation. In r²SCAN the spin moments within atomic spheres are V1 0.09, V2 0.96, Ni1 0.14, Ni2 0.05, Ni3 0.18, Ni4 0.11 μB.", "The easiest direction is [−0.30 0 1]. Spins along b cost 0.0210 meV per magnetic atom more, and along [0.48 0 1], the hardest, 0.0462. The barrier between the first two is K = 0.061 MJ/m³, to within about 0.010 from the k-points and how they are summed.", "In meV per magnetic atom, the energy along b less that along [−0.30 0 1] is made of +0.0233 from spin–orbit coupling in second variation with smearing, +0.0007 from removing the smearing and −0.0030 from the dipolar fields between the atoms (without a sample's shape). Half the change in each element's spin–orbit energy is V −0.0178, Ni +0.0401. That splits what two elements cause together equally between them, and would add up to the first part if second order were exact.", "Orbital moments are means over a site's atoms, projected on orthogonalised (Löwdin) atomic orbitals, in second variation, and positive where parallel to the atom's spin.", "The dipolar part is summed over the spin density of the run without spin–orbit coupling. It leaves out each atom's field on itself, taking an atom to be all the points that lie nearest to it. With touching spheres as the atoms, it would be −0.0031 meV per magnetic atom, in place of −0.0030.", "In its projected form, r²SCAN sees the spin density only along the direction that is being tested, so a tilt of the spins away from that direction has no exchange field.", "The finest k-mesh has 3,072 points. The directions' energies are summed on it by tetrahedra, which have no smearing but converge more slowly with the k-mesh. The density, the spin and orbital moments and the elements' shares have a Gaussian smearing of 0.1 eV. The PAW data and the cutoff, of 528 eV, are the defaults of the DFT code."]}, "run_times": {"this_property": ["r²SCAN single point (10 atoms, 384 k-points, spin-polarised): 39 s on 8 vCPUs (Intel Xeon).", "NumPy and SciPy, dipolar sum over the spin density: 6 s on 8 vCPUs (Intel Xeon).", "r²SCAN single point with force-theorem magnetic anisotropy, continued from the converged state (10 atoms, 384 k-points, 3,072-point k-mesh for the non-self-consistent bands, spin-polarised): 8.8 min on 8 vCPUs (Intel Xeon).", "Together these used 77 vCPU-minutes."]}}